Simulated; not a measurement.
{"material": "amorphous SiO₂/largely crystalline HfO₂ with an oxide layer of 75% Zr and 25% Al", "family": "dipole layers between amorphous silica and largely crystalline hafnia", "design": {"dopant": "Zr", "codopant": "Al", "share": 25}, "added_cations_1e14_per_cm2": {"Al": 1.81, "Zr": 5.44}, "method": "Learned potentials made this structure. NEP89 quenched the two films, and PET-MAD relaxed them, and then, with every mass set to 25 u, melted the middle of the stack at 5000 K, held it at 3200 K for 4.5 ps, cooled it to 1400 K in 9 ps and then to 100 K, and relaxed it. r²SCAN at 500 eV (PAW, Γ point, dipole correction) then relaxed it for up to 12 steps, towards 0.12 eV/Å. Atoms tagged 0 stayed where the potentials put them, and those tagged 2 moved as one body. The undoped stacks' and crystalline oxides' values were calculated beforehand in the DFT code, with the same PAW files. A threshold shift is the vacuum step of a blank, which is the same stack with a layer of HfO₂, less this stack's.", "check_against_measurements": "This method missed its check: for six elements, differences between mean shifts were 0.32 V off, where 0.25 was allowed and predicting no change gives 0.44. That supports a large change's direction, and not its size. The other quantities are unchecked. Measured with Al alone, in other stacks: +40 mV for each 10¹⁴/cm² (Suarez-Segovia et al., IEEE Electron Device Letters), and +0.12 V for 0.56 nm of its oxide (Zheng et al., IEEE Transactions on Electron Devices, 2022). No measured shift was compared for Zr.", "limits": "There is no silicon channel, gate metal or fixed charge, and the layer was put at the interface by hand. The potentials have no explicit long-range electrostatics. PET-MAD's energies favour large dipoles more than r²SCAN's do, so it probably exaggerates differences between layers. The slab's free faces can set its gap. The melt's height is fixed by an assumed volume for each oxide, which the added thickness mostly repeats.", "note": "This is one small glass. Its step scatters from glass to glass by 0.6 to 1.2 V, depending on the layer, so only the mean of many is a prediction. A state's shares are as the DFT code divides it among the atoms, and another division would give other shares.", "zero_of_the_shifts": "The blank only adds HfO₂ to HfO₂, which should shift nothing, yet its vacuum step lies 0.26 ± 0.05 V from that of the stack with no layer, for an unknown cause. So the zero of these shifts is unsure by about that much, and those from the blank were mostly more negative than the measured ones. This layer's mean shift is negative from the blank and positive from the stack with no layer, so the calculation doesn't show which way it moves a threshold.", "threshold_shift_of_all_cells_V": {"mean": -0.049, "standard_error": 0.066, "cells": 128, "mean_from_the_stack_with_no_layer": 0.216}, "r2SCAN": {"vacuum_step_hafnia_less_silica_eV": -0.808, "slab_gap_eV": 3.993, "highest_filled_state_shares": {"O": 0.95, "Si": 0.0, "Hf": 0.05, "Zr": 0.0, "Al": 0.0}, "lowest_empty_state_shares": {"O": 0.39, "Si": 0.01, "Hf": 0.23, "Zr": 0.36, "Al": 0.0}, "threshold_shift_V": -1.046, "largest_force_left_eV_per_angstrom": 0.104, "dopants": {"Al": {"effective_coordination_number": 3.96, "oxygen_bond_angstrom": 1.758, "share_of_its_oxygens_on_Si": 0.62, "share_of_its_oxygens_on_Hf": 0.38}, "Zr": {"effective_coordination_number": 5.22, "oxygen_bond_angstrom": 2.093, "share_of_its_oxygens_on_Si": 0.36, "share_of_its_oxygens_on_Hf": 0.68}}, "Si_O_Si_bridges": 40, "oxygens_on_one_Si": 15, "O_O_bonds": 0}, "structure_from_the_learned_potentials": {"cell_angstrom": [10.5, 10.5, 29.0], "elements": "O O O O O O O O O O Si O O Si O Si O Si Si Si O O Si O Si Si O O O O O O O O O Si Si Si Si O O O O Si Si Si Si O O O O O O Si O Si Si Si O Si Si O O O Si O O O O O O O Hf O O Hf O O O Hf Hf O Hf O Hf Hf Hf Hf O Hf O O Hf O O O Hf Hf Hf O O O O O O O O O O O O Hf Hf O Hf Hf O O O Hf O O Hf O O O O O Hf O O O O O O Hf O O Hf O O O O Hf Zr O Al O Zr Zr Zr O O O O O O O O O Zr Al O O O Zr O", "tags": "00000010100110011001011100111000000101111111001101010010101110101011111111121122221111221121212211222221111222121122121111112121212212212211222211111111111111111111111", "positions_angstrom": [[5.554, 1.892, 6.21], [6.562, 4.452, 5.702], [10.26, 9.547, 7.648], [0.335, 1.472, 8.766], [4.855, 10.169, 7.575], [3.696, 0.195, 5.234], [5.628, 3.629, 11.605], [0.95, 10.071, 5.321], [2.114, 9.364, 12.522], [6.982, 8.707, 7.676], [5.445, 3.518, 6.504], [1.176, 2.68, 15.518], [6.73, 1.521, 10.34], [2.313, 3.588, 6.138], [0.058, 5.784, 7.913], [4.666, 6.559, 9.731], [0.584, 8.261, 14.383], [0.138, 5.9, 6.299], [1.889, 1.726, 8.37], [6.86, 9.646, 13.486], [4.656, 7.613, 8.48], [1.657, 3.605, 10.538], [2.096, 8.838, 14.071], [7.745, 3.86, 9.979], [2.177, 0.62, 5.694], [10.296, 10.442, 8.976], [7.994, 2.596, 12.371], [3.404, 2.45, 12.193], [9.978, 4.866, 17.129], [8.821, 9.131, 5.617], [3.919, 3.954, 6.046], [5.776, 3.847, 8.094], [0.394, 7.495, 5.949], [2.238, 0.575, 7.302], [6.264, 9.827, 5.434], [7.31, 0.004, 10.426], [7.304, 8.705, 6.062], [2.268, 2.181, 11.07], [10.382, 6.491, 9.353], [1.068, 6.085, 10.364], [8.775, 10.482, 9.67], [6.061, 5.772, 9.787], [4.538, 7.239, 11.202], [2.337, 5.075, 10.475], [7.601, 5.665, 6.144], [6.919, 4.729, 8.898], [4.227, 3.822, 12.397], [8.211, 6.553, 15.404], [7.612, 5.646, 7.767], [3.405, 5.557, 9.36], [9.173, 5.46, 5.698], [10.05, 9.703, 12.202], [2.057, 3.175, 7.686], [10.387, 9.056, 6.105], [0.892, 9.763, 10.006], [5.102, 0.3, 6.09], [7.021, 2.902, 11.116], [5.566, 8.991, 8.44], [1.189, 1.212, 11.74], [0.952, 10.104, 11.605], [7.932, 3.028, 13.959], [7.103, 7.134, 5.607], [9.866, 9.481, 19.268], [1.957, 2.213, 5.272], [8.18, 5.977, 13.807], [1.336, 4.87, 5.788], [6.118, 9.545, 9.855], [6.705, 6.073, 13.173], [3.275, 5.059, 11.821], [9.249, 7.404, 9.767], [2.836, 1.549, 9.682], [6.419, 0.174, 14.729], [5.054, 3.788, 15.617], [4.748, 4.548, 19.645], [2.518, 2.167, 17.745], [1.364, 7.236, 22.234], [5.212, 6.196, 15.543], [8.391, 1.586, 20.084], [8.363, 5.871, 23.709], [10.114, 4.571, 23.338], [4.866, 1.987, 22.236], [4.866, 5.868, 23.706], [10.219, 0.978, 19.485], [6.689, 6.762, 18.089], [1.504, 0.94, 16.272], [10.152, 5.699, 19.541], [6.612, 9.82, 23.336], [6.616, 4.575, 23.336], [6.599, 9.476, 19.262], [6.524, 1.176, 19.302], [6.612, 8.347, 21.944], [7.61, 1.208, 17.47], [1.363, 1.985, 22.238], [1.318, 0.056, 18.19], [1.362, 8.676, 23.759], [8.362, 0.618, 23.713], [3.07, 0.982, 19.307], [8.214, 8.412, 18.726], [10.112, 9.822, 23.337], [3.114, 3.097, 21.952], [10.114, 3.097, 21.95], [8.36, 8.677, 23.756], [4.867, 3.428, 23.763], [3.262, 7.018, 18.233], [1.307, 7.121, 20.118], [4.917, 7.097, 20.126], [1.477, 5.666, 15.727], [4.86, 0.618, 23.708], [10.114, 8.347, 21.946], [3.114, 8.348, 21.946], [4.826, 0.282, 17.915], [8.363, 7.235, 22.231], [1.279, 8.554, 18.62], [8.137, 8.927, 16.86], [4.863, 7.236, 22.232], [3.115, 4.571, 23.338], [3.125, 9.385, 19.364], [1.364, 5.867, 23.707], [10.035, 7.203, 18.132], [6.581, 5.276, 19.66], [3.145, 7.58, 14.253], [4.765, 1.717, 20.118], [3.285, 6.68, 16.227], [1.437, 4.71, 19.107], [8.364, 3.428, 23.763], [4.506, 8.539, 16.628], [10.111, 5.819, 21.751], [8.552, 4.518, 19.334], [8.364, 1.985, 22.238], [7.26, 10.163, 12.026], [1.363, 3.425, 23.766], [3.106, 0.57, 21.752], [6.851, 4.418, 16.593], [3.114, 5.82, 21.752], [10.109, 0.569, 21.753], [3.188, 5.656, 19.702], [4.863, 8.676, 23.76], [6.611, 0.57, 21.752], [4.805, 8.568, 18.636], [6.667, 3.168, 18.831], [1.36, 0.617, 23.71], [6.615, 5.82, 21.749], [6.616, 3.098, 21.949], [3.112, 9.823, 23.337], [8.42, 0.169, 15.847], [6.379, 3.1, 14.324], [9.673, 8.491, 13.313], [1.495, 7.988, 16.736], [1.445, 3.886, 17.036], [4.712, 0.02, 15.88], [10.39, 6.729, 16.133], [8.699, 4.465, 13.98], [2.671, 10.102, 15.063], [3.468, 4.668, 16.806], [9.277, 6.841, 13.052], [4.301, 4.507, 13.859], [5.64, 8.611, 13.51], [4.28, 1.924, 15.718], [8.296, 9.231, 14.159], [8.379, 6.926, 20.14], [8.342, 3.251, 17.614], [6.764, 6.188, 16.403], [10.347, 0.026, 15.874], [10.174, 2.31, 17.948], [1.405, 1.775, 20.18], [4.875, 6.821, 13.12], [8.639, 2.118, 15.089]]}, "structure_after_r2SCAN": {"cell_angstrom": [10.5, 10.5, 29.0], "elements": "O O O O O O O O O O Si O O Si O Si O Si Si Si O O Si O Si Si O O O O O O O O O Si Si Si Si O O O O Si Si Si Si O O O O O O Si O Si Si Si O Si Si O O O Si O O O O O O O Hf O O Hf O O O Hf Hf O Hf O Hf Hf Hf Hf O Hf O O Hf O O O Hf Hf Hf O O O O O O O O O O O O Hf Hf O Hf Hf O O O Hf O O Hf O O O O O Hf O O O O O O Hf O O Hf O O O O Hf Zr O Al O Zr Zr Zr O O O O O O O O O Zr Al O O O Zr O", "tags": "00000010100110011001011100111000000101111111001101010010101110101011111111121122221111221121212211222221111222121122121111112121212212212211222211111111111111111111111", "positions_angstrom": [[5.554, 1.892, 6.21], [6.562, 4.452, 5.702], [10.26, 9.547, 7.648], [0.335, 1.472, 8.766], [4.855, 10.169, 7.575], [3.696, 0.195, 5.234], [5.677, 3.586, 11.547], [0.95, 10.071, 5.321], [2.17, 9.328, 12.439], [6.982, 8.707, 7.676], [5.445, 3.518, 6.504], [1.355, 2.668, 15.366], [6.724, 1.5, 10.239], [2.313, 3.588, 6.138], [0.058, 5.784, 7.913], [4.664, 6.553, 9.717], [0.676, 8.181, 14.289], [0.138, 5.9, 6.299], [1.889, 1.726, 8.37], [6.939, 9.6, 13.411], [4.656, 7.613, 8.48], [1.682, 3.588, 10.531], [2.18, 8.786, 13.981], [7.772, 3.848, 9.938], [2.177, 0.62, 5.694], [10.296, 10.442, 8.976], [8.061, 2.49, 12.249], [3.449, 2.425, 12.171], [10.139, 4.8, 16.973], [8.821, 9.131, 5.617], [3.919, 3.954, 6.046], [5.776, 3.847, 8.094], [0.394, 7.495, 5.949], [2.238, 0.575, 7.302], [6.264, 9.827, 5.434], [7.318, -0.004, 10.381], [7.304, 8.705, 6.062], [2.302, 2.17, 11.059], [10.381, 6.463, 9.365], [1.087, 6.068, 10.356], [8.781, 10.475, 9.642], [6.058, 5.763, 9.79], [4.531, 7.241, 11.175], [2.357, 5.057, 10.454], [7.601, 5.665, 6.144], [6.919, 4.729, 8.898], [4.285, 3.791, 12.345], [8.389, 6.468, 15.248], [7.612, 5.646, 7.767], [3.408, 5.552, 9.331], [9.173, 5.46, 5.698], [10.103, 9.718, 12.198], [2.057, 3.175, 7.686], [10.387, 9.056, 6.105], [0.907, 9.758, 9.98], [5.102, 0.3, 6.09], [7.056, 2.854, 11.041], [5.566, 8.991, 8.44], [1.225, 1.2, 11.726], [0.996, 10.097, 11.572], [8.04, 2.966, 13.823], [7.103, 7.134, 5.607], [10.04, 9.42, 19.129], [1.957, 2.213, 5.272], [8.319, 5.928, 13.641], [1.336, 4.87, 5.788], [6.123, 9.523, 9.852], [6.828, 6.082, 13.046], [3.334, 5.022, 11.771], [9.251, 7.381, 9.772], [2.854, 1.541, 9.664], [6.564, 0.148, 14.65], [5.19, 3.734, 15.52], [4.953, 4.513, 19.472], [2.672, 2.136, 17.607], [1.565, 7.16, 22.085], [5.373, 6.182, 15.412], [8.588, 1.531, 19.94], [8.564, 5.795, 23.56], [10.315, 4.496, 23.189], [5.067, 1.911, 22.088], [5.067, 5.792, 23.557], [10.405, 0.913, 19.334], [6.902, 6.714, 17.931], [1.625, 0.924, 16.132], [10.344, 5.639, 19.417], [6.813, 9.744, 23.187], [6.817, 4.499, 23.188], [6.779, 9.426, 19.085], [6.723, 1.121, 19.167], [6.813, 8.272, 21.795], [7.811, 1.131, 17.349], [1.564, 1.91, 22.089], [1.494, -0.004, 18.021], [1.563, 8.6, 23.61], [8.562, 0.542, 23.564], [3.257, 0.929, 19.14], [8.39, 8.346, 18.582], [10.312, 9.746, 23.188], [3.316, 3.021, 21.803], [10.315, 3.022, 21.801], [8.562, 8.601, 23.607], [5.068, 3.352, 23.614], [3.452, 6.981, 18.098], [1.504, 7.062, 19.973], [5.113, 7.048, 19.974], [1.644, 5.625, 15.602], [5.061, 0.542, 23.559], [10.315, 8.271, 21.798], [3.314, 8.273, 21.797], [4.968, 0.226, 17.756], [8.564, 7.16, 22.082], [1.447, 8.499, 18.484], [8.391, 8.851, 16.713], [5.064, 7.16, 22.083], [3.316, 4.496, 23.19], [3.287, 9.336, 19.227], [1.565, 5.791, 23.558], [10.22, 7.134, 18.007], [6.788, 5.227, 19.51], [3.233, 7.535, 14.147], [4.951, 1.641, 19.967], [3.438, 6.643, 16.104], [1.621, 4.67, 18.964], [8.565, 3.353, 23.614], [4.661, 8.499, 16.49], [10.312, 5.743, 21.602], [8.75, 4.458, 19.177], [8.565, 1.909, 22.089], [7.308, 10.177, 11.975], [1.564, 3.349, 23.617], [3.307, 0.494, 21.603], [7.0, 4.37, 16.461], [3.315, 5.745, 21.603], [10.31, 0.493, 21.604], [3.389, 5.604, 19.551], [5.064, 8.6, 23.611], [6.812, 0.494, 21.603], [4.964, 8.534, 18.495], [6.865, 3.1, 18.678], [1.562, 0.541, 23.562], [6.816, 5.744, 21.6], [6.817, 3.022, 21.8], [3.313, 9.747, 23.188], [8.567, 0.112, 15.718], [6.487, 3.066, 14.196], [9.759, 8.423, 13.222], [1.663, 7.937, 16.607], [1.62, 3.851, 16.896], [4.826, -0.038, 15.73], [10.544, 6.664, 16.013], [8.8, 4.402, 13.764], [2.768, 10.044, 14.949], [3.636, 4.636, 16.694], [9.411, 6.782, 12.868], [4.398, 4.494, 13.794], [5.674, 8.617, 13.451], [4.413, 1.873, 15.572], [8.35, 9.098, 14.053], [8.562, 6.856, 19.993], [8.527, 3.196, 17.455], [6.936, 6.131, 16.25], [10.494, 0.01, 15.65], [10.353, 2.224, 17.77], [1.59, 1.699, 20.03], [4.98, 6.787, 13.058], [8.748, 2.085, 14.971]]}, "run_times": ["melt and quench of 2 cells with the learned potential PET-MAD, 64 runs (167 atoms): 2,811 to 7,148 s each on 4 vCPUs (AMD EPYC, Intel Xeon).", "r²SCAN relaxation, 128 runs (167 atoms): 130 to 963 s each on 16 vCPUs (AMD EPYC, Intel Xeon).", "HSE06 single point, 4 runs (167 atoms): 444 to 1,041 s each on 16 vCPUs (AMD EPYC, Intel Xeon)."]}